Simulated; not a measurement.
{"formula": "ZrTi7N8", "space_group": "Fm-3m", "property": "thermal expansion", "method": {"name": "the quasi-harmonic approximation to first order (Grüneisen's relation), by finite displacements in r²SCAN", "program": "The DFT code for the forces and stresses, with our own scripts for the phonons and their sums", "known_error": "In our test of r²SCAN on 24 metals, mostly elements, the mean coefficient near 300 K was typically 10% from the measured one, and nine in ten were within 27%."}, "notes": ["The phonons are frozen waves at one special wavevector, in a supercell of 32 atoms, with the crystal pulled and pushed by up to 0.8%.", "The modes and the stiffness are kept as at 0 K, so above 300 K a real crystal's coefficient usually rises further than these do.", "The full quasi-harmonic approximation, which lets the crystal soften as it swells and here, as a simplification, takes each frequency as a straight line in the strain, is no surer than the first order.", "In our test, a finer set of wavevectors typically moved the Grüneisen parameter of a group of modes by under 0.1, but by up to 0.4, and its mean frequency by up to 6%.", "The listed modes are at the volume of 0 K, and their Grüneisen parameters are for pressure from all sides. A single mode's is less sure than a group's, above all at a low frequency.", "Left out are defects, melting and other changes of phase, and any anharmonicity beyond the modes' shift with strain.", "A mean coefficient is over the directions, and at one temperature unless a range is named. The bulk moduli are Reuss's bound. Those at 0 and 300 K are the static lattice's at those temperatures' volumes, so they have only the softening that comes from swelling. The modes are grouped by frequency, and their Grüneisen parameters are weighted by heat capacity. Those, the thermal pressures and any compliances are at the volume of 0 K with zero-point motion, and the mean coefficient is the thermal pressure over three times the modulus there."], "values": {"mean_linear_expansion_at_300_K_1e-6_per_K": 8.0, "mean_linear_expansion_by_temperature_1e-6_per_K": {"100 K": 3.1, "200 K": 6.3, "300 K": 8.0, "400 K": 8.8, "500 K": 9.3, "700 K": 9.8, "1000 K": 10.1, "1300 K": 10.3}, "mean_linear_expansion_from_300_to_1000_K_1e-6_per_K": 9.5, "fully_quasi_harmonic_expansion_at_300_K_1e-6_per_K": 8.3, "electrons_part_of_expansion_1e-6_per_K": 0.1, "mean_gruneisen_parameter_at_300_K": 2.07, "mean_frequency_by_half_of_the_modes_cm-1": {"lower": 220, "upper": 520}, "gruneisen_parameter_by_half_of_the_modes": {"lower": 2.2, "upper": 1.8}, "part_of_mean_expansion_by_half_of_the_modes_1e-6_per_K": {"lower": 5.1, "upper": 2.8}, "thermal_pressure_at_300_K_MPa_per_K": 6.7, "zero_point_swelling_percent_of_volume": 0.74, "volume_at_300_K_Å3_per_atom": 9.94, "density_at_300_K_g_per_cm3": 5.62, "static_bulk_modulus_GPa": 287, "bulk_modulus_at_0_K_GPa": 280, "bulk_modulus_at_300_K_GPa": 276, "heat_capacity_at_constant_pressure_at_300_K_J_per_K_mol_atoms": 19.5, "specific_heat_at_300_K_J_per_g_K": 0.58, "electrons_part_of_heat_capacity_J_per_K_mol_atoms": 0.3, "calculated_wavevectors": [{"at": "X", "modes_as_cm-1_and_gruneisen_parameter": [[135, 5.5], [137, 5.5], [155, 4.2], [158, 3.3], [158, 3.3], [177, 3.44], [181, 1.07], [181, 1.07], [198, 0.66], [198, 0.66], [213, 1.26], [233, 2.65], [238, 2.52], [244, 1.15], [245, 2.39], [256, 1.98], [259, 1.23], [259, 1.23], [273, 2.13], [273, 2.13], [274, 1.44], [274, 1.44], [282, 1.34], [282, 1.34], [463, 2.13], [463, 2.13], [472, 2.15], [478, 2.16], [478, 2.16], [489, 1.67], [490, 1.91], [490, 1.91], [492, 1.77], [493, 1.85], [493, 1.85], [502, 1.78], [502, 1.78], [508, 1.73], [512, 1.7], [531, 1.58], [536, 1.62], [536, 1.62], [565, 1.89], [574, 1.82], [574, 1.82], [601, 1.69], [602, 1.62], [644, 1.56]]}]}, "structure": {"cell": {"a": 8.569}, "sites": [["Zr", "4a", 0, 0, 0], ["Ti", "4b", 0.5, 0.5, 0.5], ["Ti", "24d", 0, 0.25, 0.25], ["N", "8c", 0.25, 0.25, 0.25], ["N", "24e", 0.2561, 0, 0]], "relaxed_in": "r²SCAN", "starting_structure": "an ordered model of a disordered alloy, made by putting other elements into a structure from the Materials Project or the Crystallography Open Database and relaxing it with the learned potential PET-OMat"}, "ground_state": {"method": "r²SCAN", "program": "dft", "energy_above_hull_meV_per_atom": 33, "magnetic_order": "none"}, "notes_on_the_results": {"notes": ["The wavevectors were chosen by the learned potentials PET-OMAD and PET-MAD, which give 7.9 and 7.5 × 10⁻⁶/K for the mean coefficient, on structures that the potentials relaxed and DFT didn't. In our tests such a set typically missed a denser one's mean coefficient by 1%, and one time in ten by 4%.", "No mode at these wavevectors has a negative Grüneisen parameter.", "In DFT the crystal has no imaginary mode at the wavevectors that were calculated for these numbers, near the volume that zero-point motion gives it. The electrons are smeared by 0.25 eV, which can hide an instability that comes from states near the Fermi level. The crystal is stable throughout the zone in the learned potentials PET-OMAD, PET-MAD and PET-OMat, on structures that the potentials relaxed and DFT didn't.", "A separate calculation of its harmonic spectrum, by frozen waves, found no imaginary mode at its own wavevectors."]}, "run_times": {"this_property": ["The learned potential PET-OMAD, relaxation, and quasi-harmonic phonons in supercells (16-atom unit cell): 65 s on 4 vCPUs (AMD EPYC).", "The learned potential PET-MAD, relaxation, and quasi-harmonic phonons in supercells (16-atom unit cell): 87 s on 4 vCPUs (AMD EPYC).", "The learned potential PET-OMat, relaxation, and quasi-harmonic phonons in supercells (16-atom unit cell): 65 s on 4 vCPUs (AMD EPYC).", "r²SCAN single point, 8 runs (16 atoms, 6×6×6 k-mesh): 9 to 18 s each on 4 vCPUs (AMD EPYC), summing to 2.0 min.", "r²SCAN single point, 10 runs (32 atoms, 96 k-points): 36 s to 2.1 min each on 16 vCPUs, summing to 10 min.", "Together these used 3.1 vCPU-hours."]}}